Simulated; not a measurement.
{"series": "Knocking Ga, kicked with any ligands of its own, off a rearranged form of amorphous InGaZnO₄ with OH, along the normal, after a modification (added HCl)", "what_changes": "the coverage, and with it the site", "about": "These values are gathered from the members' own records, and the series may have further members that aren't given here. A pair of members is compared in the methods that have both. The methods disagree on it if two put it in opposite orders, each by more than any stated margin, and it's otherwise too close to tell if one is within that margin. Signs are counted likewise. A percentage is null where the mean size is within the margin. Agreement between methods doesn't show that they're right.", "quantities": [{"quantity": "the least kick that takes it off, in eV", "methods_and_checks": ["Molecular dynamics in r²SCAN in VASP, on few k-points, with each threshold found to within 3%. Where surfaces are compared, each has one site, chosen for its few bonds to the host, and beside a foreign atom if any is. It needn't be the easiest site. A group's atoms all get the same velocity, and the threshold for a recoil of just one of them could be quite different. A sample was searched again in other functionals. Three thresholds in r²SCAN were checked against electron-beam damage. A threshold's largest part is the energy to free an atom, which was checked by 24 elements' cohesive energies, without zero-point or spin–orbit terms. In r²SCAN those are a mean of 0.36 eV (6%) off, and the differences between elements 0.51 eV (25%), of which 94% have the right sign. The three thresholds meet the marks that were set beforehand, and those differences miss theirs, of 20%. Neither check has a surface of this sort, so it's unchecked."], "members": [{"member": "none: Ga(OH) from atom 85, with 3 bonds to O", "note": "GaO(OH) leaves. Its own record lists doubts.", "r²SCAN": 16.2}, {"member": "2 in the cell, or 1.7 per nm²: GaCl from atom 78, with 3 bonds to O", "note": "GaCl(OH)₂ leaves. Its own record lists doubts.", "r²SCAN": 8.81}, {"member": "4 in the cell, or 3.4 per nm²: Ga from atom 103, with 5 bonds to Cl and O", "note": "GaCl₂O(OH)Zn leaves. Its own record lists doubts.", "r²SCAN": 16.8}]}, {"quantity": "the frozen removal energy, in eV", "methods_and_checks": ["In VASP, on few k-points. The energy to take the kicked atoms far away with every atom frozen, theirs and the slab's, as single points on the r²SCAN structure. The slab and the free atoms are each neutral, and each the lowest that a few starting spins led to. The other methods start from r²SCAN's electronic states, and only rVV10 has long-range dispersion. Nothing relaxes, so it's more than a desorption energy. It can't be measured."], "members": [{"member": "none: Ga(OH) from atom 85, with 3 bonds to O", "note": "Its own record lists doubts.", "r²SCAN": 8.78, "r²SCAN+rVV10": 9.08, "PBEsol": 8.54, "RPBE": 7.11, "HSE06": 8.88}, {"member": "2 in the cell, or 1.7 per nm²: GaCl from atom 78, with 3 bonds to O", "note": "Its own record lists doubts.", "r²SCAN": 8.54, "r²SCAN+rVV10": 8.85, "PBEsol": 8.28, "RPBE": 6.7, "HSE06": 8.64}, {"member": "4 in the cell, or 3.4 per nm²: Ga from atom 103, with 5 bonds to Cl and O", "note": "Its own record lists doubts.", "r²SCAN": 12.89, "r²SCAN+rVV10": 13.14, "PBEsol": 12.98, "RPBE": 11.02, "HSE06": 13.13}], "agreement": {"margin": 0.1, "all methods": {"on_each_member's_sign": {"agree": 3, "disagree": 0}, "on_each_pair's_order": {"agree": 3, "disagree": 0}}, "r²SCAN+rVV10 against r²SCAN": {"on_each_member's_sign": {"agree": 3, "disagree": 0}, "on_each_pair's_order": {"agree": 3, "disagree": 0}, "mean_difference": 0.287, "mean_absolute_difference_as_percent_of_the_mean_size": 2.8, "mean_absolute_difference_in_changes_between_members_as_percent_of_their_mean_size": 1.4}, "PBEsol against r²SCAN": {"on_each_member's_sign": {"agree": 3, "disagree": 0}, "on_each_pair's_order": {"agree": 3, "disagree": 0}, "mean_difference": -0.137, "mean_absolute_difference_as_percent_of_the_mean_size": 2.0, "mean_absolute_difference_in_changes_between_members_as_percent_of_their_mean_size": 8.0}, "RPBE against r²SCAN": {"on_each_member's_sign": {"agree": 3, "disagree": 0}, "on_each_pair's_order": {"agree": 3, "disagree": 0}, "mean_difference": -1.79, "mean_absolute_difference_as_percent_of_the_mean_size": 17.8, "mean_absolute_difference_in_changes_between_members_as_percent_of_their_mean_size": 4.6}, "HSE06 against r²SCAN": {"on_each_member's_sign": {"agree": 3, "disagree": 0}, "on_each_pair's_order": {"agree": 3, "disagree": 0}, "mean_difference": 0.147, "mean_absolute_difference_as_percent_of_the_mean_size": 1.5, "mean_absolute_difference_in_changes_between_members_as_percent_of_their_mean_size": 3.2}}}]}